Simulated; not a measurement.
{"formula": "Sr2Pd4SnSb3", "space_group": "P-4m2", "property": "optical response and colour of a metal", "method": {"name": "r²SCAN", "program": "dft", "known_error": "In our tests on 21 metals, its reflectance near 633 nm missed the measured one by 4 percentage points in the median, but by 19 to 28 in copper, TiN and AuAl₂, and in an earlier test by 38 in VN."}, "notes": ["The spectrum is that of independent particles, without local fields or spin–orbit coupling. The free electrons' damping isn't calculated, but taken as 0.1 eV. The transitions between bands are smeared by 0.1 eV, and their lifetimes, which would smooth peaks and dips, are left out.", "A reflectance is a flat surface's at normal incidence, and the colour is that of its mirror reflection in daylight. They and ε are means over polarisations. The film is free-standing and has that mean ε, and the sunlight is AM1.5G. The sphere is far smaller than the wavelength, and a value for a range is a mean over photon energy. The dip is the lowest clear local minimum from 390 to 750 nm, and its place is only rough.", "The lowest plasmon is taken as the first energy at which ε₁ rises through zero with an ε₂ under 2, or under 5 if that zero is sharp. The strongest peak of energy loss can lie far higher. Over 8 eV ε₁ often grazes zero, so the plasmon can be many eV wide, and another zero could have counted. Its energy hasn't been tested against measurement."], "structure": {"cell": {"a": 4.622, "c": 10.905}, "sites": [["Sr", "2g", 0, 0.5, 0.2408], ["Pd", "1a", 0, 0, 0], ["Pd", "1b", 0.5, 0.5, 0], ["Pd", "2g", 0, 0.5, 0.6304], ["Sn", "1c", 0.5, 0.5, 0.5], ["Sb", "1d", 0, 0, 0.5], ["Sb", "2g", 0, 0.5, 0.8731]], "relaxed_in": "r²SCAN", "starting_structure": "a calculated one from the Alexandria database"}, "values": {"unscreened_plasma_energy_of_free_electrons_eV": 4.61, "least_unscreened_plasma_energy_over_polarisations_eV": 3.62, "polarisation_of_plasmon_and_onset": "across c", "lowest_plasmon_eV": 12.75, "interband_onset_eV": null, "reflectance_percent": {"450 nm": 21, "550 nm": 54, "633 nm": 63, "650 nm": 63}, "permittivity_at_633_nm": {"ε1": -7.3, "ε2": 8.5}, "dip_in_reflectance": {"wavelength_nm": 450, "reflectance_percent": 21}, "interband_ε2": {"0.5 eV": 65, "0.75 eV": 34, "1 eV": 22, "1.25 eV": 19, "1.5 eV": 14, "2 eV": 7.7, "3 eV": 5.9, "5 eV": 7.2}, "plasmonic_quality_−ε1/ε2_at_633_nm": 0.86, "colour_CIELAB": {"L*": 78, "a*": -1, "b*": 37, "C*": 37}, "sunlight_absorbed_by_an_opaque_piece_percent": 39, "daylight_through_a_10_nm_film_percent": 55, "width_of_hyperbolic_range_eV": 0.0, "absorption_of_a_small_sphere_in_water_um2_per_um3": {"400 to 700 nm": 32, "700 to 1350 nm": 6.4}, "mean_interband_ε2_from_800_to_2500_nm": 28}, "ground_state": {"method": "r²SCAN", "program": "dft", "energy_above_hull_meV_per_atom": 0, "magnetic_order": "none"}, "notes_on_the_results": {"notes": ["The free electrons' plasma energy is 4.61 eV (5.0 across c and 3.6 along c). The plasmon is given for light polarised across c, where the crystal conducts best. That polarisation's ε₁ first rises through zero at 2.57 eV, but with an ε₂ of 4.1 that is too damped to count as a plasmon. With such a loss a zero counts only if its width is under a fifth of its energy, and this one's width is 0.55 eV. The lowest zero that is sharp, or has little loss, is the plasmon at 12.75 eV. By axis, the lowest plasmons are: none under 8 eV (a zero at 2.57 eV is too damped) across c and 2.65 eV along c.", "Up to 8 eV, the mean ε₂ of the transitions between bands has local peaks of 8.3 at 3.4 eV and 5.4 at 7.3 eV. For light polarised across c, the ε₂ of the transitions between bands is already over 1 at 0.3 eV, the lowest energy that is looked at, so no onset is given. A clear window, in which it stays under 1 just above the plasmon, is looked for only where the plasmon lies under 5 eV.", "At 633 nm, depending on the polarisation, it reflects 62% across c and 65% along c, a contrast of 3 points.", "Between 0.5 and 5 eV, a small sphere of it in water absorbs with its most prominent peak at 2.42 eV, where its cross-section for each volume is 56 μm² per μm³ and ε is −2.7 + 3.6i for the polarisation that absorbs most. The sphere's plasmon needs ε₁ near −3.5 and a small ε₂.", "From 6.50 eV to 6.90 eV, ε₁ is negative for one polarisation and positive for another, and that is the widest of several such stretches. But to count as hyperbolic it has to be larger in size than ε₂ in both, and no such range is 0.05 eV wide. Within that stretch it comes nearest at 6.55 eV, where ε is −0.26 + 4.8i across c and 0.21 + 3.8i along c."]}, "run_times": {"this_property": ["r²SCAN single point with independent-particle optics (10 atoms, 256 k-points, 128-point k-mesh for the optics, 174 bands, k·p interpolation between the k-points): 2.6 min on 4 vCPUs (AMD EPYC)."]}}